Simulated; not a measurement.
{"material": "Na on InAs(110)", "family": "semiconductors under one contact", "design": {"semiconductor": "InAs", "face": "(110)", "contact": "Na"}, "name": "Na on InAs(110)", "semiconductor": "InAs", "semiconductor_face": "(110)", "contact": "Na", "contact_structure": "bcc", "contact_space_group": "Im-3m", "spin": "none, so any magnetic order is left out", "terminating_element": null, "segregated_element": null, "method": "Periodic cells of alternating semiconductor and contact, each with two interfaces and its own orientation of the contact, which takes the strain. The learned potential PET-MAD chose each cell's endings and arrangement. Our DFT code then relaxed all but the semiconductor's middle in r²SCAN (PAW, 480 eV). A barrier joins r²SCAN's Fermi level to the bulk's HSE06 band edges through the electrostatic potential in that middle, with spin–orbit coupling in the valence edge. It and the interface energy are means of the cell's two interfaces. The interface energy is against the bulk semiconductor and the strained contact, whose strain energy is the learned potential's, at the chemical potentials given, which are in the middle of any range that is left free, and against the pure element for any added atoms. That with no reservoir has each cell at the potentials that favour it least, of those that the two crystals allow. A relaxation has settled once its forces are under 0.12 eV/Å and the next step promises under 0.03 eV, or once they are under 0.35 eV/Å and two steps have gained under 0.03 eV.", "check_against_measurements": {"summary": "The calculated electron barriers were compared with 84 published values, for cleanly laid metals and a few silicides on 16 semiconductors, and their difference between two semiconductors under one contact was 0.42 eV off (root mean square), or 0.38 eV without two partly finished cases. Diamond, SiC, GaN and ZnO were then set aside, as their barriers had been 0.6 to 1.2 eV off in separate checks of changing the contact, and on the other eleven it was 0.30 eV off, against 0.58 eV for predicting none, with barriers that were 0.16 eV too low on average, and nearly 0.4 eV on ZnS, ZnTe and CdTe. The difference between two contacts on one III–V crystal was worse than predicting none, and so was that between two nitrides or other such compounds on Si or Ge. On Ge, counting a later comparison, six of the seven contacts that were calculated under 0.35 eV measure 0.49 to 0.60. The ordered alloys, InAs, GaSb, AlSb, AlP, BP, BAs, BeTe, CdSe, the polar faces of CdS, compound contacts on any of these but Si and Ge, hole barriers, interface energies and the effect of changing the face are unchecked.", "properties": {"electron barrier": {"bar": "missed, with an error in a change of 0.42 eV, against a bar of 0.40 and 1.50 for predicting no change, once two partly finished cases are counted", "least_change_taken_as_resolved": "0.45 eV"}}, "failed": {"a barrier's change between two contacts on one III–V crystal": "an error in a change of 0.22 eV, against a bar of 0.40 and 0.17 for predicting no change", "a barrier's change between two nitrides or other such compounds on Si or Ge": "an error in a change of 0.36 eV, against a bar of 0.40 and 0.26 for predicting no change"}}, "notes": ["arsenic's chemical potential is against its layers as r²SCAN relaxed them, which lie much further apart than in grey arsenic", "every interface is clean and at 0 K; the search lets the outer 3 to 4 Å of each crystal mix, which for a reactive metal can take up most or all of the contact, as that may be only 11 Å thick", "the search is short and can miss the lowest arrangement, and the barriers have no image lowering or band bending", "the k-mesh is shifted to leave out the zone's centre, so states at a band's very edge aren't sampled; a negative barrier means that the Fermi level lies in the band, and its size is rough", "VASP supplied the band edges' small steps from the k-mesh to the true extrema, and the spin–orbit shift"], "caution": "Some of these results are doubtful; see the notes after them.", "electron_barrier_eV": -0.7, "hole_barrier_eV": 0.94, "hse06_band_gap_eV": 0.25, "interface_energy_J_per_m2": -0.96, "interface_energy_with_no_reservoir_J_per_m2": -0.79, "values_are": "means over the cells", "cells_without_a_result": 0, "barrier_standard_error_eV": 0.17, "barrier_standard_error_is": "from the difference between a cell's two interfaces", "chemical_potentials_against_the_elements_eV": {"In": -0.39, "As": -0.39, "Na": 0.0}, "cells": [{"contact_face": "(110)", "contact_strains_percent": [2.3, 2.3], "area_angstrom2": 79.1, "formula": "As39In33Na31", "electron_barrier_eV": -0.82, "hole_barrier_eV": 1.07, "interface_energy_J_per_m2": -1.06, "depth_of_the_deepest_atom_whose_bonding_differs_from_the_bulks_angstrom": 4.4, "k_mesh": [4, 4, 1], "largest_force_eV_per_angstrom": 0.076, "relaxation_settled": true, "thickest_mixed_layer_angstrom": 5.9, "contact_atoms": 31, "contact_atoms_over_3.6_angstrom_from_the_semiconductors": 1, "structure_from_the_learned_potential": {"lattice_angstrom": [[4.319, 6.108, 0.0], [-8.638, 6.108, 0.0], [4.004, 1.311, 36.183]], "species": ["Na", "Na", "Na", "Na", "Na", "Na", "As", "In", "As", "Na", "Na", "Na", "Na", "As", "As", "Na", "In", "Na", "Na", "As", "As", "As", "In", "In", "In", "As", "As", "In", "As", "In", "In", "In", "As", "In", "As", "In", "As", "In", "As", "In", "As", "In", "As", "In", "As", "In", "As", "In", "As", "In", "As", "In", "As", "In", "As", "In", "As", "In", "As", "In", "As", "In", "As", "In", "As", "In", "As", "As", "In", "In", "In", "As", "As", "In", "In", "In", "As", "As", "As", "Na", "Na", "In", "Na", "Na", "As", "Na", "As", "Na", "As", "As", "Na", "Na", "Na", "Na", "Na", "Na", "As", "Na", "Na", "Na", "Na", "Na", "Na"], "cartesian_positions_angstrom": [[-3.3, 5.309, -17.152], [-1.627, 2.55, -15.622], [-6.057, 9.421, -15.056], [-0.272, 6.074, -14.986], [-1.157, 9.598, -15.195], [-7.573, 6.566, -14.797], [-2.868, 4.797, -14.408], [-3.504, 7.427, -14.58], [2.616, 6.108, -14.052], [-3.245, 2.384, -12.844], [-4.478, 9.958, -12.546], [0.825, 4.412, -12.463], [-5.316, 5.221, -12.459], [-1.96, 8.47, -12.396], [-6.706, 7.886, -12.174], [-2.091, 5.605, -11.771], [-0.599, 0.915, -11.648], [-4.266, 7.433, -10.447], [-0.119, 7.581, -10.144], [-4.092, 4.596, -9.823], [-4.521, 10.969, -9.84], [-0.03, 4.782, -9.748], [-2.209, 9.694, -9.83], [-1.841, 2.901, -9.77], [2.003, 3.129, -9.715], [-2.19, 7.79, -7.737], [-6.43, 7.62, -7.62], [-4.23, 6.052, -7.547], [2.15, 7.642, -7.536], [-0.005, 0.034, -7.501], [-0.056, 6.145, -7.45], [-2.16, 9.162, -5.399], [-4.319, 4.581, -5.399], [-6.478, 9.162, -5.399], [-4.319, 10.689, -5.399], [-2.16, 3.054, -5.399], [0.0, 4.581, -5.399], [-4.319, 6.108, -3.239], [-2.16, 7.635, -3.239], [-8.638, 6.108, -3.239], [-6.478, 7.635, -3.239], [0.0, 6.108, -3.239], [-2.16, 1.527, -3.239], [-2.16, 9.162, -1.08], [-4.319, 4.581, -1.08], [-6.478, 9.162, -1.08], [-4.319, 10.689, -1.08], [-2.16, 3.054, -1.08], [0.0, 4.581, -1.08], [-4.319, 6.108, 1.08], [-2.16, 7.635, 1.08], [-8.638, 6.108, 1.08], [-6.478, 7.635, 1.08], [0.0, 6.108, 1.08], [-2.16, 1.527, 1.08], [-2.16, 9.162, 3.239], [-4.319, 4.581, 3.239], [-6.478, 9.162, 3.239], [-4.319, 10.689, 3.239], [-2.16, 3.054, 3.239], [0.0, 4.581, 3.239], [-4.319, 6.108, 5.399], [-2.16, 7.635, 5.399], [-8.638, 6.108, 5.399], [-6.478, 7.635, 5.399], [0.0, 6.108, 5.399], [-2.16, 1.527, 5.399], [0.032, 4.562, 7.507], [-2.18, 3.105, 7.516], [-6.453, 9.142, 7.551], [-2.163, 9.058, 7.547], [-4.298, 10.701, 7.628], [-4.381, 4.602, 7.641], [0.314, 5.987, 9.676], [-0.184, 0.191, 9.669], [-4.288, 6.239, 9.732], [-2.009, 7.563, 9.786], [-2.221, 1.851, 9.842], [-6.541, 7.789, 9.868], [-2.299, 10.449, 10.369], [-1.839, 4.661, 11.362], [1.516, 3.954, 11.561], [-0.138, 8.514, 11.689], [-3.888, 8.243, 11.951], [-4.659, 11.032, 12.031], [-1.202, 1.485, 12.49], [-4.403, 5.21, 12.61], [-6.872, 6.746, 12.666], [-2.733, 6.59, 14.011], [0.699, 3.033, 14.057], [0.169, 5.926, 14.045], [-5.044, 9.658, 14.48], [-2.284, 3.798, 14.815], [-1.31, 9.166, 14.702], [-5.264, 6.419, 15.519], [-0.524, 0.843, 15.585], [0.881, 7.648, 16.334], [-4.39, 3.768, 18.242], [-1.997, 6.753, 16.944], [-6.222, 7.232, 18.845], [-1.258, 2.742, 18.101], [-3.728, 10.245, 17.888], [1.281, 4.477, 16.603]]}, "structure_relaxed_in_r2scan": {"lattice_angstrom": [[4.319, 6.108, 0.0], [-8.638, 6.108, 0.0], [4.043, 1.33, 36.223]], "species": ["Na", "Na", "Na", "Na", "Na", "Na", "As", "In", "As", "Na", "Na", "Na", "Na", "As", "As", "Na", "In", "Na", "Na", "As", "As", "As", "In", "In", "In", "As", "As", "In", "As", "In", "In", "In", "As", "In", "As", "In", "As", "In", "As", "In", "As", "In", "As", "In", "As", "In", "As", "In", "As", "In", "As", "In", "As", "In", "As", "In", "As", "In", "As", "In", "As", "In", "As", "In", "As", "In", "As", "As", "In", "In", "In", "As", "As", "In", "In", "In", "As", "As", "As", "Na", "Na", "In", "Na", "Na", "As", "Na", "As", "Na", "As", "As", "Na", "Na", "Na", "Na", "Na", "Na", "As", "Na", "Na", "Na", "Na", "Na", "Na"], "cartesian_positions_angstrom": [[-3.292, 5.254, -17.176], [-1.6, 2.57, -15.66], [-6.071, 9.448, -15.136], [-0.251, 6.005, -15.114], [-1.146, 9.621, -15.253], [-7.608, 6.594, -14.89], [-2.857, 4.788, -14.378], [-3.431, 7.414, -14.66], [2.585, 6.138, -14.009], [-3.291, 2.366, -12.896], [-4.476, 9.982, -12.607], [0.79, 4.392, -12.513], [-5.289, 5.235, -12.5], [-1.965, 8.487, -12.367], [-6.71, 7.881, -12.136], [-2.084, 5.625, -11.796], [-0.624, 0.941, -11.676], [-4.258, 7.459, -10.476], [-0.12, 7.583, -10.16], [-4.085, 4.637, -9.8], [-4.533, 10.982, -9.836], [-0.024, 4.791, -9.747], [-2.205, 9.712, -9.874], [-1.861, 2.927, -9.773], [1.999, 3.13, -9.736], [-2.18, 7.803, -7.708], [-6.442, 7.633, -7.595], [-4.228, 6.067, -7.557], [2.14, 7.65, -7.512], [-0.016, 0.038, -7.524], [-0.064, 6.143, -7.464], [-2.16, 9.162, -5.399], [-4.319, 4.581, -5.399], [-6.478, 9.162, -5.399], [-4.319, 10.689, -5.399], [-2.16, 3.054, -5.399], [0.0, 4.581, -5.399], [-4.319, 6.108, -3.239], [-2.16, 7.635, -3.239], [-8.638, 6.108, -3.239], [-6.478, 7.635, -3.239], [0.0, 6.108, -3.239], [-2.16, 1.527, -3.239], [-2.16, 9.162, -1.08], [-4.319, 4.581, -1.08], [-6.478, 9.162, -1.08], [-4.319, 10.689, -1.08], [-2.16, 3.054, -1.08], [0.0, 4.581, -1.08], [-4.319, 6.108, 1.08], [-2.16, 7.635, 1.08], [-8.638, 6.108, 1.08], [-6.478, 7.635, 1.08], [0.0, 6.108, 1.08], [-2.16, 1.527, 1.08], [-2.16, 9.162, 3.239], [-4.319, 4.581, 3.239], [-6.478, 9.162, 3.239], [-4.319, 10.689, 3.239], [-2.16, 3.054, 3.239], [0.0, 4.581, 3.239], [-4.319, 6.108, 5.399], [-2.16, 7.635, 5.399], [-8.638, 6.108, 5.399], [-6.478, 7.635, 5.399], [0.0, 6.108, 5.399], [-2.16, 1.527, 5.399], [0.035, 4.574, 7.491], [-2.183, 3.114, 7.532], [-6.459, 9.145, 7.576], [-2.161, 9.072, 7.558], [-4.306, 10.718, 7.607], [-4.373, 4.616, 7.604], [0.29, 5.996, 9.704], [-0.19, 0.213, 9.679], [-4.258, 6.207, 9.774], [-1.997, 7.594, 9.766], [-2.227, 1.862, 9.837], [-6.538, 7.794, 9.868], [-2.295, 10.458, 10.396], [-1.806, 4.62, 11.448], [1.497, 3.939, 11.558], [-0.169, 8.461, 11.759], [-3.908, 8.25, 11.948], [-4.679, 11.023, 11.993], [-1.239, 1.461, 12.539], [-4.396, 5.185, 12.558], [-6.878, 6.719, 12.729], [-2.739, 6.591, 13.965], [0.688, 3.042, 13.999], [0.148, 5.92, 14.132], [-5.025, 9.662, 14.522], [-2.306, 3.808, 14.851], [-1.363, 9.197, 14.781], [-5.2, 6.43, 15.608], [-0.469, 0.841, 15.675], [0.889, 7.663, 16.344], [-4.395, 3.802, 18.24], [-2.027, 6.797, 17.018], [-6.191, 7.249, 18.833], [-1.285, 2.753, 18.111], [-3.728, 10.229, 17.894], [1.351, 4.446, 16.649]]}}, {"contact_face": "(110)", "contact_strains_percent": [2.3, 2.3], "area_angstrom2": 52.8, "formula": "As27In25Na22", "electron_barrier_eV": -0.57, "hole_barrier_eV": 0.82, "interface_energy_J_per_m2": -0.86, "rough_electron_barriers_at_the_semiconductors_upper_and_lower_faces_from_the_field_in_its_middle_eV": [-0.91, -0.24], "k_mesh": [4, 4, 1], "largest_force_eV_per_angstrom": 0.073, "relaxation_settled": true, "thickest_mixed_layer_angstrom": 4.3, "contact_atoms": 22, "contact_atoms_over_3.6_angstrom_from_the_semiconductors": 3, "structure_from_the_learned_potential": {"lattice_angstrom": [[4.319, 6.108, 0.0], [-4.319, 6.108, 0.0], [-1.614, -0.689, 39.427]], "species": ["Na", "Na", "Na", "Na", "As", "As", "Na", "In", "Na", "Na", "As", "Na", "In", "Na", "As", "As", "In", "In", "In", "In", "As", "As", "In", "As", "In", "As", "In", "As", "In", "As", "In", "As", "In", "As", "In", "As", "In", "As", "In", "As", "In", "As", "In", "As", "In", "As", "In", "In", "As", "As", "In", "As", "In", "As", "In", "As", "As", "In", "Na", "Na", "Na", "Na", "Na", "In", "As", "As", "Na", "Na", "Na", "Na", "Na", "Na", "Na", "Na"], "cartesian_positions_angstrom": [[-3.162, 7.666, -16.783], [2.965, 4.434, -16.336], [-0.264, 4.786, -15.999], [1.139, 8.261, -15.397], [-3.086, 5.073, -15.443], [1.434, 3.185, -14.218], [-0.498, 0.936, -14.088], [-1.568, 6.948, -14.089], [-0.016, 9.856, -12.975], [-1.082, 4.124, -12.886], [1.858, 7.878, -12.069], [1.914, 5.076, -11.928], [-0.609, 6.963, -11.322], [0.334, 1.384, -11.025], [0.066, 10.914, -9.923], [0.058, 4.544, -9.839], [2.096, 9.222, -9.739], [-1.809, 9.123, -9.571], [0.044, 6.038, -7.585], [4.287, 6.089, -7.577], [2.146, 7.655, -7.598], [-2.137, 7.58, -7.494], [-2.16, 9.162, -5.399], [0.0, 10.689, -5.399], [-2.16, 3.054, -5.399], [0.0, 4.581, -5.399], [-4.319, 6.108, -3.239], [-2.16, 7.635, -3.239], [0.0, 6.108, -3.239], [2.16, 7.635, -3.239], [2.16, 3.054, -1.08], [0.0, 10.689, -1.08], [-2.16, 3.054, -1.08], [0.0, 4.581, -1.08], [-4.319, 6.108, 1.08], [-2.16, 7.635, 1.08], [0.0, 6.108, 1.08], [2.16, 7.635, 1.08], [-2.16, 9.162, 3.239], [0.0, 10.689, 3.239], [-2.16, 3.054, 3.239], [0.0, 4.581, 3.239], [-4.319, 6.108, 5.399], [-2.16, 7.635, 5.399], [0.0, 6.108, 5.399], [2.16, 7.635, 5.399], [2.126, 3.092, 7.475], [-2.131, 3.032, 7.575], [0.007, 10.653, 7.57], [-0.012, 4.628, 7.592], [0.061, 6.249, 9.667], [-2.26, 7.557, 9.646], [4.188, 6.007, 9.728], [2.215, 7.754, 9.874], [2.023, 3.45, 11.264], [-0.037, 4.913, 11.981], [-0.019, 10.56, 12.024], [-1.981, 3.021, 12.31], [-2.525, 6.55, 12.591], [2.397, 6.287, 12.965], [-0.073, 7.623, 14.339], [1.055, 3.945, 14.418], [0.16, 11.064, 15.005], [-1.276, 2.312, 15.447], [-2.834, 7.478, 15.434], [1.8, 6.078, 16.183], [-1.096, 5.447, 16.686], [1.859, 3.439, 17.482], [0.834, 8.378, 17.716], [-0.117, 0.337, 17.828], [-0.069, 9.941, 21.012], [-2.009, 6.966, 20.421], [1.383, 6.109, 20.172], [-0.895, 3.323, 19.896]]}, "structure_relaxed_in_r2scan": {"lattice_angstrom": [[4.319, 6.108, 0.0], [-4.319, 6.108, 0.0], [-1.628, -0.709, 39.291]], "species": ["Na", "Na", "Na", "Na", "As", "As", "Na", "In", "Na", "Na", "As", "Na", "In", "Na", "As", "As", "In", "In", "In", "In", "As", "As", "In", "As", "In", "As", "In", "As", "In", "As", "In", "As", "In", "As", "In", "As", "In", "As", "In", "As", "In", "As", "In", "As", "In", "As", "In", "In", "As", "As", "In", "As", "In", "As", "In", "As", "As", "In", "Na", "Na", "Na", "Na", "Na", "In", "As", "As", "Na", "Na", "Na", "Na", "Na", "Na", "Na", "Na"], "cartesian_positions_angstrom": [[-3.184, 7.66, -16.826], [2.957, 4.407, -16.317], [-0.247, 4.807, -16.03], [1.174, 8.25, -15.513], [-3.082, 5.06, -15.395], [1.4, 3.208, -14.165], [-0.491, 0.94, -14.111], [-1.492, 7.02, -14.249], [-0.038, 9.82, -13.032], [-1.136, 4.136, -12.941], [1.851, 7.877, -12.038], [1.893, 5.075, -11.934], [-0.659, 6.956, -11.399], [0.335, 1.376, -11.094], [0.062, 10.917, -9.91], [0.052, 4.554, -9.825], [2.095, 9.226, -9.748], [-1.847, 9.106, -9.606], [0.028, 6.046, -7.608], [4.293, 6.093, -7.6], [2.143, 7.661, -7.581], [-2.14, 7.589, -7.463], [-2.16, 9.162, -5.399], [0.0, 10.689, -5.399], [-2.16, 3.054, -5.399], [0.0, 4.581, -5.399], [-4.319, 6.108, -3.239], [-2.16, 7.635, -3.239], [0.0, 6.108, -3.239], [2.16, 7.635, -3.239], [2.16, 3.054, -1.08], [0.0, 10.689, -1.08], [-2.16, 3.054, -1.08], [0.0, 4.581, -1.08], [-4.319, 6.108, 1.08], [-2.16, 7.635, 1.08], [0.0, 6.108, 1.08], [2.16, 7.635, 1.08], [-2.16, 9.162, 3.239], [0.0, 10.689, 3.239], [-2.16, 3.054, 3.239], [0.0, 4.581, 3.239], [-4.319, 6.108, 5.399], [-2.16, 7.635, 5.399], [0.0, 6.108, 5.399], [2.16, 7.635, 5.399], [2.119, 3.09, 7.5], [-2.136, 3.02, 7.587], [0.002, 10.652, 7.544], [-0.021, 4.631, 7.579], [0.072, 6.236, 9.689], [-2.256, 7.556, 9.61], [4.174, 6.006, 9.726], [2.206, 7.77, 9.843], [2.019, 3.473, 11.25], [-0.039, 4.932, 11.995], [-0.025, 10.602, 11.984], [-2.015, 3.061, 12.322], [-2.533, 6.586, 12.619], [2.419, 6.317, 13.024], [-0.065, 7.584, 14.394], [1.069, 3.963, 14.452], [0.17, 11.055, 15.05], [-1.227, 2.323, 15.551], [-2.827, 7.471, 15.415], [1.826, 6.105, 16.213], [-1.095, 5.469, 16.803], [1.846, 3.408, 17.552], [0.826, 8.395, 17.798], [-0.077, 0.29, 17.94], [-0.062, 9.929, 20.951], [-2.016, 6.877, 20.401], [1.368, 6.064, 20.115], [-0.882, 3.316, 19.873]]}}], "notes_on_the_results": {"notes": ["in cell 1 the two interfaces together are rich in the semiconductor's anions, as the search could choose among a face's endings and add atoms; a real contact with fewer to draw on could have another barrier", "at electron barriers under 0.11 eV the Fermi level is inside r²SCAN's own conduction band, whose electrons may hold the barrier up", "in all of its cells the two crystals have mixed, so the interface isn't abrupt: the barrier there is that of the mixed layer found, and not of the contact's own crystal and face, and the interface energy includes the heat of that reaction, as far as this thin cell and short search let it go", "the search could add or remove atoms at the chemical potentials given, as if from a reservoir, and the interface energy includes what that gained; had the two crystals been their only source, with pure elements left over, the same cells would give −0.79 J/m², or less if those elements reacted in turn", "in cells 1 and 2 the thin contact has sheared, changed its structure or lost its order, as most atoms in its middle have left its crystal's sites, and the interface energy includes what that gained"]}, "run_times": ["structure search with the learned potential PET-MAD, 2 runs (74 to 103 atoms): 398 to 568 s each on 16 vCPUs (AMD EPYC).", "r²SCAN relaxation in our DFT code, 2 runs (74 to 103 atoms): 39 to 130 s each on 16 vCPUs (AMD EPYC).", "r²SCAN single point in our DFT code (103 atoms): 800 s on 16 vCPUs (AMD EPYC).", "r²SCAN single point in our DFT code (74 atoms): 78 s on 16 vCPUs (AMD EPYC)."]}